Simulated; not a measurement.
{"formula": "Sr4BiO7", "space_group": "P2_1", "property": "dielectric response", "method": {"name": "r²SCAN finite displacements for the vibrations and the Born charges, by forces and Berry phases, and HSE06 perturbation theory for the electronic permittivity, at 0 K, in its magnetic order", "program": "dft", "known_error": "In our tests of this method on magnetic insulators in which HSE06 gave a value, most of them with a U, the electronic permittivity was typically 5% from the measured one (12 crystals, whose mean errors reached 10%), and the static one typically 7% (15, many measured at room temperature, whose mean errors reached 21%)."}, "notes": ["Perturbation theory here doesn't take r²SCAN with spin, so the electronic permittivity is HSE06's, on the same structure.", "r²SCAN can greatly overstate the polar distortion of a salt of Pb or Bi, and the frequencies and the static permittivity may then be well off.", "The indices and the reflectance, at normal incidence, hold well below the gap and above the vibrations, and the polarisability is by Clausius and Mossotti's relation. A single permittivity is a mean over directions, and the single index and the reflectance follow from the mean electronic permittivity. The principal indices are listed lowest first, and the birefringence is their spread.", "Tensors have x along a and y in the plane of a and b, and a Born tensor is that of the atom at its site's listed position, with a row for each direction of the field. An element's sites are numbered in the structure's order.", "The listed frequencies are harmonic, at Γ and transverse, with each degenerate set given once. Stability away from Γ wasn't calculated.", "The static permittivity is for a cell that keeps its shape, so it leaves out any part from a piezoelectric strain.", "The values leave out spin–orbit coupling.", "The remaining notes are on the crystal's structure and ground state.", "Where the moments lie on non-metals, the gap in r²SCAN can be far narrower than a hybrid functional's.", "r²SCAN can choose the wrong magnetic order, or give one to a crystal that really has none."], "caution": "Some of these results are doubtful; see the notes after them.", "values": {"static_permittivity": 14.5, "electronic_permittivity": 3.67, "ionic_permittivity": 10.8, "refractive_index": 1.92, "principal_refractive_indices": [1.882, 1.905, 1.958], "birefringence": 0.076, "reflectance_below_the_gap": 0.099, "electronic_polarisability_Å3_per_formula_unit": 21.8, "static_permittivity_tensor": [[13.7, 0, -0.1], [0, 16.8, 0], [-0.1, 0, 12.9]], "electronic_permittivity_tensor": [[3.7, 0, -0.15], [0, 3.63, 0], [-0.15, 0, 3.68]], "born_charges_e": [{"site": "Sr1", "mean": 2.45, "tensor": [[2.58, -0.01, 0.41], [-0.2, 2.61, 0.1], [0.01, 0.05, 2.17]]}, {"site": "Sr2", "mean": 2.54, "tensor": [[2.95, 0.3, -0.53], [0.33, 2.06, 0.03], [-0.46, -0.15, 2.61]]}, {"site": "Sr3", "mean": 2.39, "tensor": [[2.62, 0.13, -0.29], [-0.02, 2.33, -0.29], [-0.11, -0.13, 2.21]]}, {"site": "Sr4", "mean": 2.44, "tensor": [[2.06, -0.17, 0.12], [-0.16, 2.44, 0.18], [0.3, 0.04, 2.84]]}, {"site": "Bi", "mean": 4.37, "tensor": [[4.73, 0.04, 0.19], [0.49, 4.1, 0.79], [-0.52, -0.14, 4.28]]}, {"site": "O1", "mean": -2.14, "tensor": [[-2.71, 0, -0.24], [0.03, -1.67, 0.27], [-0.22, 0.15, -2.03]]}, {"site": "O2", "mean": -2.24, "tensor": [[-2.1, 0.16, 0.25], [0.01, -2.4, -0.64], [0.34, -0.51, -2.22]]}, {"site": "O3", "mean": -2.26, "tensor": [[-2.15, -0.17, 0.17], [-0.39, -2.11, 0.59], [0.39, 0.69, -2.53]]}, {"site": "O4", "mean": -2.13, "tensor": [[-2.01, 0.05, 0.22], [-0.06, -2.08, 0.03], [0.33, 0.34, -2.29]]}, {"site": "O5", "mean": -1.02, "tensor": [[-1.24, -0.34, -0.2], [-0.2, -0.85, 0.4], [0, 0.45, -0.97]]}, {"site": "O6", "mean": -2.15, "tensor": [[-1.94, 0.05, 0.13], [0.14, -2.61, -0.58], [0.18, -0.23, -1.9]]}, {"site": "O7", "mean": -2.25, "tensor": [[-2.78, 0.15, -0.24], [0.51, -1.82, 0.06], [-0.25, -0.14, -2.16]]}], "infrared_active_frequencies_cm-1": [68, 68, 79, 83, 87, 94, 99, 100, 105, 107, 113, 117, 119, 119, 131, 137, 140, 144, 144, 145, 150, 150, 153, 160, 165, 169, 170, 174, 184, 185, 185, 196, 201, 211, 224, 226, 227, 237, 243, 262, 270, 274, 286, 288, 299, 305, 309, 310, 316, 326, 341, 342, 345, 351, 378, 392, 399, 432, 443, 468, 501, 502, 504, 508, 548, 574, 586, 617, 617], "permittivity_that_each_adds": [0.42, 0.4, 0.37, 0.46, 0.21, 0.01, 0.05, 0.16, 0.3, 0.12, 0.26, 0.02, 0.02, 0.01, 0.04, 0.26, 0.33, 0.02, 0.19, 0.47, 0.05, 0.77, 0.12, 0.15, 0.05, 0.1, 0.03, 0.03, 0.01, 0.1, 0.0, 0.04, 0.02, 0.68, 0.29, 0.09, 0.31, 0.08, 0.02, 0.54, 0.05, 0.17, 0.02, 0.34, 0.16, 0.87, 0.72, 0.0, 0.0, 0.05, 0.01, 0.0, 0.07, 0.04, 0.0, 0.0, 0.01, 0.08, 0.03, 0.0, 0.01, 0.14, 0.21, 0.04, 0.01, 0.12, 0.0, 0.02, 0.01], "other_optical_frequencies_cm-1": [], "highest_polar_longitudinal_frequency_cm-1": 640}, "structure": {"cell": {"a": 7.071, "b": 6.047, "c": 9.21, "beta": 99.97}, "sites": [["Sr", "2a", -0.0003, 0, 0.3805], ["Sr", "2a", 0.1154, 0.5428, 0.0794], ["Sr", "2a", 0.4023, 0.4968, 0.4404], ["Sr", "2a", 0.4898, 0.4914, 0.871], ["Bi", "2a", 0.2436, 0.003, 0.7525], ["O", "2a", 0.048, 0.4389, 0.3351], ["O", "2a", 0.166, 0.2999, 0.8628], ["O", "2a", 0.2151, 0.8383, 0.9449], ["O", "2a", 0.2645, 0.1896, 0.5664], ["O", "2a", 0.3187, 0.8845, 0.3212], ["O", "2a", 0.3231, 0.7135, 0.6492], ["O", "2a", 0.4617, 0.5513, 0.16]], "relaxed_in": "r²SCAN", "starting_structure": "a calculated one from the Alexandria database"}, "ground_state": {"method": "r²SCAN", "program": "dft", "energy_above_hull_meV_per_atom": 52, "magnetic_order": "ferromagnetic", "kind_of_order_is_decided_in_this_method": false}, "notes_on_the_results": {"notes": ["Of the 10.8 that the ions add to the mean permittivity, 0.87 comes from the vibration at 305 cm⁻¹ (kinetic energy 74% O, 14% Bi and 12% Sr). The lowest vibration that adds 0.1 or more is at 68 cm⁻¹ (56% O and 40% Sr), and adds 0.42. The polar vibrations' mean frequency, weighted by what each adds and taken over inverse squares, is 133 cm⁻¹.", "The lowest optical vibration's kinetic energy is 56% O and 40% Sr, and the highest one's 98% O.", "Where the gap without exact exchange is narrow or closed, as it is here, HSE06's electronic permittivity can be far off.", "For comparison, the crystal was relaxed again and calculated wholly in PBEsol. Its volume there is 1.5% smaller. That gives a mean electronic permittivity of 5.42 and a static one of 20.3, with the lowest vibration at 50 cm⁻¹. That relaxation, and any run in PBEsol with phonons or Berry phases, count in this record's times, but not in its values.", "The remaining notes are on the crystal's structure and ground state.", "The magnetic order is undecided, since the lowest states are too close to rank with confidence."]}, "run_times": {"this_property": ["r²SCAN finite-difference Γ-point phonons with their ground state (24 atoms, 60 k-points, spin-polarised): 48 min on 16 vCPUs (AMD EPYC).", "r²SCAN single point with Berry-phase polarisation, 73 runs (24 atoms, 144 k-points, spin-polarised): 3.3 to 6.4 min each on 16 vCPUs (AMD EPYC), summing to 5.2 h.", "HSE06 single point (24 atoms, 24 k-points, spin-polarised): 2.0 min on 16 vCPUs (AMD EPYC).", "HSE06 DFPT permittivity and Born charges with their ground state (24 atoms, 24 k-points, spin-polarised): 74 min on 32 vCPUs (AMD EPYC).", "PBEsol single point, 2 runs (24 atoms, spin-polarised): 45 s (24 k-points) and 77 s (96 k-points) on 4 vCPUs.", "PBEsol relaxation (24 atoms, 48 k-points, spin-polarised, 9 steps): 1.8 min on 4 vCPUs (AMD EPYC).", "PBEsol single point with band energies (24 atoms, 96 k-points, bands at 120 k-points, spin-polarised): 1.9 min on 4 vCPUs (AMD EPYC 9R45).", "PBEsol single point with band energies (24 atoms, 96 k-points, bands at 27 k-points, spin-polarised): 30 s on 16 vCPUs (AMD EPYC).", "PBEsol DFPT Γ-point phonons, permittivity and Born charges with their ground state (24 atoms, 96 k-points, 128-point k-mesh for the field's response in a reduced basis, spin-polarised): 2.0 h on 16 vCPUs (AMD EPYC).", "Together these used 168 vCPU-hours."]}}